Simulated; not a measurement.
{"formula": "HgAl2O4", "space_group": "I-4", "property": "Bader charges", "method": {"name": "r²SCAN, with Bader's analysis of the density", "program": "our DFT code", "known_error": "In our tests on over 100 crystals, our DFT code's and VASP's mean charges of an element differed by 0.01 e in the median, and by about 0.3 e at most, in perchlorates, where our DFT code's match a calculation with all the electrons."}, "notes": ["A Bader charge is not an oxidation state: in a salt it's usually smaller, and in an alloy it also counts how the atoms share the space.", "Our own script averages the atoms' charges, and gives any maximum of the density on a bond between two like atoms of a non-metal or metalloid to those atoms.", "The values leave out spin–orbit coupling.", "The remaining notes are on the crystal's structure and ground state.", "The gap in r²SCAN is typically 20 to 30% too narrow, by our tests."], "values": {"mean_charges_e": {"Hg": 1.06, "Al": 2.56, "O": -1.55}, "mean_basin_volumes_Å3": {"Hg": 21.0, "Al": 3.5, "O": 16.9}}, "structure": {"cell": {"a": 4.871, "c": 8.087}, "sites": [["Hg", "2a", 0, 0, 0], ["Al", "2b", 0, 0, 0.5], ["Al", "2c", 0, 0.5, 0.25], ["O", "8g", 0.1566, 0.2543, 0.3771]], "relaxed_in": "r²SCAN", "starting_structure": "a calculated one from the Open Quantum Materials Database"}, "ground_state": {"method": "r²SCAN", "program": "our DFT code", "energy_above_hull_meV_per_atom": 101, "magnetic_order": "none"}, "run_times": {"this_property": ["Our DFT code, r²SCAN single point with Bader charges (7 atoms, 432 k-points): 9 s on 4 vCPUs (Intel Xeon)."]}}